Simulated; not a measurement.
{"formula": "CsPbHgBr3", "space_group": "C2/m", "property": "Bader charges", "method": {"name": "r²SCAN+rVV10, with Bader's analysis of the density", "program": "our DFT code", "known_error": "In our tests on over 100 crystals, our DFT code's and VASP's mean charges of an element differed by 0.01 e in the median, and by about 0.3 e at most, in perchlorates, where our DFT code's match a calculation with all the electrons."}, "notes": ["A Bader charge is not an oxidation state: in a salt it's usually smaller, and in an alloy it also counts how the atoms share the space.", "Our own script averages the atoms' charges, and gives any maximum of the density on a bond between two like atoms of a non-metal or metalloid to those atoms.", "The values leave out spin–orbit coupling.", "The remaining notes are on the crystal's structure and ground state.", "Without spin–orbit coupling, the gap in r²SCAN+rVV10 of a halide of Tl or Pb is typically about 10% too narrow.", "With spin–orbit coupling a gap in r²SCAN+rVV10 is usually too narrow, so it needn't be nearer the real one than the gap without."], "structure": {"cell": {"a": 9.002, "b": 8.047, "c": 12.092, "beta": 99.62}, "sites": [["Cs", "4i", 0.1766, 0, 0.8104], ["Pb", "4i", 0.3122, 0, 0.3924], ["Hg", "4g", 0, 0.2946, 0], ["Br", "4i", 0.2518, 0, 0.1545], ["Br", "8j", 0.0878, 0.2688, 0.3654]], "relaxed_in": "r²SCAN+rVV10", "starting_structure": "a calculated one from the Alexandria database"}, "values": {"mean_charges_e": {"Cs": 0.84, "Pb": 1.18, "Hg": -0.03, "Br": -0.66}, "mean_basin_volumes_Å3": {"Cs": 37.4, "Pb": 25.2, "Hg": 37.8, "Br": 37.7}}, "ground_state": {"method": "r²SCAN+rVV10", "program": "our DFT code", "energy_above_hull_meV_per_atom": 97, "magnetic_order": "none"}, "run_times": {"this_property": ["Our DFT code, r²SCAN+rVV10 single point with Bader charges (12 atoms, 96 k-points): 11 s on 16 vCPUs (Intel Xeon)."]}}